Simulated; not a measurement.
{"formula": "V2Mn21C6", "space_group": "P1", "property": "plasma frequency and Fermi velocity", "method": {"name": "r²SCAN", "program": "The DFT code and BoltzTraP2 26.3.1", "known_error": "In our tests on 28 metals, its plasma frequencies missed the measured ones by 13% in the median and were mostly too high, most of all in the magnets Fe and FeSn, at 1.7 and 2.6 times the measured."}, "notes": ["BoltzTraP2 interpolated the bands from 868 irreducible k-points. The sums over the Fermi surface are at 300 K, without spin–orbit coupling. The plasma frequency is Drude's, unscreened. All electrons are taken to have one mean free path λ, which isn't calculated. Correlations that make electrons heavier are left out.", "These are the figures of the magnetic order that is given, and can change much with that order.", "The remaining notes are on the crystal's structure and ground state.", "The crystal's structure is within 0.1 Å of space group C2/m.", "A non-collinear magnetic order, of which none was calculated, may be lower.", "r²SCAN can give a metal moments that are too large, or that the real one lacks, and can choose the wrong order.", "r²SCAN's large moments on Mn made several metals' volumes over 5% too large in our tests."], "caution": "The crystal's structure or ground state is in some doubt; see the notes after the results.", "structure": {"cell": {"a": 7.541, "b": 7.549, "c": 7.573, "alpha": 60.39, "beta": 60.58, "gamma": 60.16}, "sites": [["V", "1a", 0, 0, 0], ["V", "1a", 0.4912, 0.5051, 0.4845], ["Mn", "1a", 0.0925, 0.6392, 0.6331], ["Mn", "1a", 0.2335, 0.2646, 0.5829], ["Mn", "1a", 0.2341, 0.6086, 0.234], ["Mn", "1a", 0.2409, 0.9176, 0.5954], ["Mn", "1a", 0.2452, 0.2502, 0.2507], ["Mn", "1a", 0.25, 0.5803, 0.9023], ["Mn", "1a", 0.2524, 0.2404, 0.9095], ["Mn", "1a", 0.2544, 0.9021, 0.2558], ["Mn", "1a", 0.3975, 0.8688, 0.8578], ["Mn", "1a", 0.5808, 0.2631, 0.2395], ["Mn", "1a", 0.5897, 0.257, 0.9008], ["Mn", "1a", 0.5906, 0.915, 0.2469], ["Mn", "1a", 0.6265, 0.6323, 0.625], ["Mn", "1a", 0.6272, 0.1074, 0.6269], ["Mn", "1a", 0.63, 0.6383, 0.0912], ["Mn", "1a", 0.8596, 0.8665, 0.3991], ["Mn", "1a", 0.8608, 0.8716, 0.8647], ["Mn", "1a", 0.8618, 0.4006, 0.8626], ["Mn", "1a", 0.9054, 0.2508, 0.5817], ["Mn", "1a", 0.9055, 0.5828, 0.2431], ["Mn", "1a", 0.9067, 0.2429, 0.2482], ["C", "1a", 0.5232, 0.9794, 0.5225], ["C", "1a", 0.5237, 0.5388, 0.966], ["C", "1a", 0.5255, 0.9695, 0.9653], ["C", "1a", 0.963, 0.5326, 0.5275], ["C", "1a", 0.9647, 0.976, 0.523], ["C", "1a", 0.9673, 0.5257, 0.9668]], "relaxed_in": "r²SCAN", "starting_structure": "a calculated one from the Alexandria database"}, "values": {"plasma_frequency_eV": 0.91, "rms_fermi_velocity_1e5_m_per_s": 0.85, "resistivity_times_mean_free_path_1e-16_ohm_m2": 54.4, "lowest_plasma_frequency_eV": 0.81, "highest_plasma_frequency_eV": 1.02, "resistivity_times_mean_free_path_along_best_axis_1e-16_ohm_m2": 45.8, "resistivity_times_mean_free_path_along_worst_axis_1e-16_ohm_m2": 66.6, "spin_polarisation_of_current_percent": -11}, "ground_state": {"method": "r²SCAN", "program": "dft", "energy_above_hull_meV_per_atom": 119, "magnetic_order": "ferrimagnetic", "kind_of_order_is_decided_in_this_method": false}, "notes_on_the_results": {"notes": ["The plasma frequency is 1.02 eV at 5° from [01−1], 0.90 at 26° from the normal to the bc plane and 0.81 at 6° from [111], with a root mean square of 0.91.", "The resistivity times λ is 45.8 × 10⁻¹⁶ Ω m² at 11° from [01−1], 54.6 at 21° from [1−10] and 66.6 at 11° from [111], with a harmonic mean of 54.4.", "The mean plasma frequency is 0.61 eV for the majority spin and 0.68 eV for the minority spin, which add in squares. In these sums the two spins have 0.21 and 0.26 states per eV and atom, with root-mean-square velocities of 0.85 and 0.85 × 10⁵ m/s. With one relaxation time, the current's spin polarisation is 11%, in favour of the minority spin.", "The remaining notes are on the crystal's structure and ground state.", "The crystal's relaxation began in space group Fm-3m with 29 atoms in the primitive cell, and didn't keep that symmetry.", "The magnetic order is undecided, since the lowest states are too close to rank with confidence."]}, "run_times": {"this_property": ["r²SCAN single point with band energies, 11 runs (29 atoms, 7×7×7 k-mesh, spin-polarised): from 6.5 min (bands at 160 k-points) to 11 min (bands at 217 k-points) on 16 vCPUs (Intel Xeon), summing to 91 min.", "BoltzTraP2, band interpolation and Boltzmann transport, 3 runs (29 atoms, 23 bands): from 6 s (112 irreducible k-points) to 12 s (868 irreducible k-points) on 4 vCPUs (Intel Xeon), summing to 25 s.", "Together these used 24 vCPU-hours."]}}